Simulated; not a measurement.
{"material": "amorphous SiO₂/largely crystalline HfO₂ with an oxide layer of 50% Gd and 50% La, at 10.9×10¹⁴ cations/cm²", "family": "thinner and thicker dipole layers between amorphous silica and largely crystalline hafnia", "design": {"dopant": "Gd", "codopant": "La", "share": 50, "cations": 12}, "added_cations_1e14_per_cm2": {"Gd": 5.44, "La": 5.44}, "method": "Learned potentials made this structure. NEP89 quenched the two films, and PET-MAD relaxed them, and then, with every mass set to 25 u, melted the middle of the stack at 5000 K, held it at 3200 K for 4.5 ps, cooled it to 1400 K in 9 ps and then to 100 K, and relaxed it. r²SCAN in VASP at 420 eV (PAW, Γ point, dipole correction) then relaxed it for up to 12 steps, towards 0.12 eV/Å. Atoms tagged 0 stayed where the potentials put them, and those tagged 2 moved as one body. A threshold shift is the vacuum step of a blank, which is the same stack with a layer of HfO₂, less this stack's. The learned potential is poor for open 4f shells, so it melted Y in place of Gd, and only the DFT relaxation tells the two apart. There Gd is trivalent, with its 4f electrons held in the core, so their levels are left out of the gap. Our DFT code has no PAW file of Eu, Gd or Yb with 4f in the core, so VASP calculated these cells. The undoped ones are our DFT code's. The blank's layer has as many cations as this one. What HSE06 adds to the blank is taken from a blank with eight. No cell was tested for whether bonds still join the silica to the hafnia.", "check_against_measurements": "At this dose the method failed its check. With La, Al and Y, mean shifts from the blank were 0.37 V off, where predicting no shift gives 0.29, though the three came out in the measured order. From the stack with no layer, which wasn't the check's zero, they were 0.20 V off. The measured values were interpolated or scaled from other doses, and the other elements and quantities are unchecked at this one. Measured with Gd alone, in other stacks: about −0.35 V from a cap of unknown dose, though +0.11 V without the gate's silicon overlayer (Caraveo-Frescas et al., Applied Physics Letters, 2012). Measured with La alone, in other stacks: −55 mV for each 10¹⁴/cm² (Suarez-Segovia et al., IEEE Electron Device Letters), and −0.35 V from a cap of unknown dose (Sato et al., VLSI Symposium 2008).", "limits": "There is no silicon channel, gate metal or fixed charge, and the layer was put at the interface by hand. The potentials have no explicit long-range electrostatics. PET-MAD's energies favour large dipoles more than r²SCAN's do, so it probably exaggerates differences between layers. The slab's free faces can set its gap. The melt's height is fixed by an assumed volume for each oxide, which the added thickness mostly repeats.", "note": "This is one small glass. Its step scatters from glass to glass by 0.6 to 1.2 V, depending on the layer, so only the mean of many is a prediction. A state's shares are of its weight inside VASP's PAW spheres, and another division would give other shares.", "zero_of_the_shifts": "The blank only adds HfO₂ to HfO₂, which should shift nothing, yet its vacuum step lies 0.41 ± 0.05 V from that of the stack with no layer, for an unknown cause. So the zero of these shifts is unsure by about that much, and those from the blank were mostly more negative than the measured ones.", "threshold_shift_of_all_cells_V": {"mean": -0.717, "standard_error": 0.077, "cells": 127, "mean_from_the_stack_with_no_layer": -0.307}, "r2SCAN": {"vacuum_step_hafnia_less_silica_eV": -1.626, "slab_gap_eV": 3.597, "highest_filled_state_shares": {"O": 0.87, "Si": 0.0, "Hf": 0.04, "La": 0.02, "Gd": 0.07}, "lowest_empty_state_shares": {"O": 0.14, "Si": 0.0, "Hf": 0.86, "La": 0.0, "Gd": 0.0}, "threshold_shift_V": 0.076, "largest_force_left_eV_per_angstrom": 0.34, "dopants": {"Gd": {"effective_coordination_number": 5.35, "oxygen_bond_angstrom": 2.287, "share_of_its_oxygens_on_Si": 0.46, "share_of_its_oxygens_on_Hf": 0.46}, "La": {"effective_coordination_number": 5.14, "oxygen_bond_angstrom": 2.428, "share_of_its_oxygens_on_Si": 0.25, "share_of_its_oxygens_on_Hf": 0.61}}, "Si_O_Si_bridges": 41, "oxygens_on_one_Si": 14, "O_O_bonds": 0}, "structure_from_the_learned_potentials": {"cell_angstrom": [10.5, 10.5, 31.0], "elements": "O Si O Si O O O Si O O Si Si O O Si Si O Si O Si O O O O O O Si O O Si Si O Si O O O O O O O O O Si O Si Si Si Si O O O O O O O O Si Si O O O O Si Si O O Si O O O O Si O O Hf O Hf O O O O O O O Hf Hf O Hf O O O O O O O O O O O Hf O Hf O O O Hf Hf O Hf O Hf O O O O Hf O O O O O Hf Hf Hf O Hf O Hf O O O O O Hf Hf O Hf Hf Hf O Hf O Hf O La O O O Gd O O Gd O O O O La O Gd O Gd Gd O O Gd La La La O O La O O O", "tags": "100110101110011100010110001110011100100000011001011110001000101100111110121121111111111222122111222222212111222122212121222111112221211222211122111111111111111111111111111111", "positions_angstrom": [[5.828, 1.967, 12.774], [8.084, 5.656, 6.769], [2.458, 1.23, 7.966], [1.892, 1.561, 11.738], [3.995, 5.934, 10.029], [4.621, 7.228, 5.674], [2.616, 3.436, 9.908], [8.967, 0.831, 7.354], [3.724, 7.278, 12.637], [5.63, 8.341, 10.764], [3.488, 4.564, 10.725], [7.81, 8.662, 6.971], [7.625, 8.585, 8.604], [8.507, 6.55, 10.958], [2.203, 6.585, 12.344], [6.611, 9.23, 9.777], [8.011, 5.58, 8.398], [2.859, 3.557, 5.936], [8.404, 7.239, 6.442], [9.024, 0.681, 14.763], [5.014, 1.647, 7.412], [7.485, 0.668, 15.443], [8.821, 1.964, 11.39], [6.356, 9.006, 6.339], [0.539, 3.223, 8.134], [4.599, 8.04, 8.138], [5.088, 2.334, 11.394], [9.532, 4.235, 10.21], [4.824, 9.674, 13.05], [5.016, 5.669, 6.088], [3.93, 6.607, 8.564], [7.444, 10.187, 10.821], [1.217, 7.382, 9.405], [2.63, 5.015, 12.028], [9.648, 1.973, 6.405], [4.716, 5.544, 7.666], [1.478, 0.837, 10.329], [10.43, 6.488, 9.122], [6.643, 5.344, 6.004], [5.637, 10.237, 8.928], [2.336, 6.854, 8.322], [2.965, 3.714, 7.548], [6.07, 1.26, 8.559], [4.842, 3.943, 11.36], [5.08, 8.263, 12.319], [10.417, 3.417, 6.615], [4.815, 8.59, 6.608], [8.681, 0.345, 11.638], [9.85, 0.458, 8.648], [9.966, 10.021, 11.108], [8.378, 8.153, 15.036], [0.828, 2.816, 11.803], [1.661, 7.246, 10.966], [3.967, 4.629, 5.342], [7.546, 1.38, 7.912], [0.984, 8.976, 9.213], [4.26, 3.586, 16.274], [3.644, 0.997, 6.823], [3.87, 9.921, 6.393], [9.304, 4.615, 6.384], [3.567, 1.716, 11.629], [1.226, 3.705, 5.633], [9.059, 5.751, 9.698], [9.779, 3.32, 11.52], [8.76, 9.914, 6.566], [3.258, 1.998, 5.577], [0.327, 10.318, 9.769], [8.607, 0.167, 13.236], [5.822, 2.05, 9.969], [9.342, 2.284, 14.831], [1.868, 0.896, 13.198], [2.073, 2.758, 8.5], [5.668, 3.567, 15.418], [3.232, 9.012, 23.837], [8.454, 3.873, 20.153], [8.433, 7.662, 21.975], [1.479, 7.898, 24.122], [1.182, 0.118, 21.066], [9.997, 2.5, 19.864], [4.619, 4.098, 17.824], [1.312, 5.191, 21.476], [0.81, 4.12, 17.307], [6.296, 9.874, 20.66], [4.983, 2.05, 21.722], [3.087, 1.099, 21.453], [3.063, 6.145, 21.537], [10.357, 8.023, 20.012], [10.23, 10.485, 25.225], [8.479, 4.082, 25.651], [4.978, 4.082, 25.658], [6.447, 4.73, 20.216], [8.481, 1.276, 25.6], [1.482, 9.336, 25.649], [4.96, 7.236, 21.859], [5.369, 6.857, 15.958], [8.13, 4.148, 18.098], [10.229, 9.012, 23.836], [8.478, 9.334, 25.651], [4.979, 6.525, 25.601], [3.231, 5.232, 25.227], [10.227, 1.235, 23.64], [3.232, 10.481, 25.228], [1.477, 6.526, 25.594], [4.977, 9.402, 18.167], [1.476, 1.278, 25.598], [10.207, 1.408, 21.535], [10.244, 6.478, 21.417], [8.454, 2.527, 22.033], [6.73, 10.483, 25.227], [3.232, 3.762, 23.836], [8.478, 2.646, 24.125], [10.008, 5.275, 19.622], [6.726, 3.763, 23.838], [3.231, 1.235, 23.645], [4.98, 9.333, 25.654], [3.827, 0.428, 17.599], [6.724, 6.486, 23.645], [1.487, 7.711, 22.026], [6.727, 9.014, 23.835], [1.542, 2.421, 21.988], [10.229, 6.484, 23.641], [8.478, 7.898, 24.125], [6.728, 5.231, 25.229], [1.659, 8.93, 20.116], [7.023, 2.256, 19.923], [9.84, 5.552, 17.47], [6.78, 7.376, 19.878], [4.936, 8.426, 19.916], [1.482, 4.084, 25.651], [3.231, 6.485, 23.644], [4.983, 1.276, 25.603], [5.404, 1.614, 18.117], [8.481, 6.523, 25.595], [5.044, 3.136, 19.632], [6.87, 6.3, 21.555], [10.231, 3.76, 23.836], [4.98, 7.895, 24.126], [1.481, 2.646, 24.124], [10.231, 5.232, 25.224], [8.58, 5.178, 21.7], [6.913, 1.025, 21.527], [2.244, 9.648, 18.29], [4.979, 2.645, 24.128], [6.728, 1.237, 23.643], [8.73, 6.542, 13.289], [3.335, 4.716, 15.5], [3.992, 10.027, 15.804], [7.005, 5.077, 13.662], [6.489, 5.927, 17.882], [3.729, 4.506, 20.556], [10.155, 10.38, 15.515], [5.071, 5.655, 14.179], [8.74, 0.07, 21.304], [1.172, 6.473, 13.547], [8.578, 10.056, 18.089], [9.549, 5.271, 15.489], [0.737, 4.059, 14.824], [3.505, 2.123, 16.171], [9.687, 8.653, 16.696], [6.179, 7.518, 13.245], [7.433, 3.082, 13.937], [3.856, 0.851, 14.033], [3.247, 1.924, 19.592], [8.394, 7.029, 17.699], [8.32, 8.921, 19.911], [3.162, 7.431, 17.141], [7.708, 1.601, 17.626], [1.537, 3.795, 19.489], [0.724, 7.066, 17.193], [2.896, 7.349, 19.92], [6.316, 8.943, 15.22], [4.727, 6.849, 18.561], [3.564, 9.741, 20.865], [9.375, 4.109, 12.861]]}, "structure_after_r2SCAN": {"cell_angstrom": [10.5, 10.5, 31.0], "elements": "O Si O Si O O O Si O O Si Si O O Si Si O Si O Si O O O O O O Si O O Si Si O Si O O O O O O O O O Si O Si Si Si Si O O O O O O O O Si Si O O O O Si Si O O Si O O O O Si O O Hf O Hf O O O O O O O Hf Hf O Hf O O O O O O O O O O O Hf O Hf O O O Hf Hf O Hf O Hf O O O O Hf O O O O O Hf Hf Hf O Hf O Hf O O O O O Hf Hf O Hf Hf Hf O Hf O Hf O La O O O Gd O O Gd O O O O La O Gd O Gd Gd O O Gd La La La O O La O O O", "tags": "100110101110011100010110001110011100100000011001011110001000101100111110121121111111111222122111222222212111222122212121222111112221211222211122111111111111111111111111111111", "positions_angstrom": [[5.878, 1.808, 12.568], [8.084, 5.656, 6.769], [2.458, 1.23, 7.966], [1.884, 1.617, 11.692], [4.001, 5.911, 10.023], [4.621, 7.228, 5.674], [2.615, 3.444, 9.905], [8.967, 0.831, 7.354], [3.644, 7.316, 12.559], [5.581, 8.275, 10.674], [3.459, 4.57, 10.734], [7.81, 8.662, 6.971], [7.625, 8.585, 8.604], [8.442, 6.554, 10.927], [2.134, 6.619, 12.341], [6.582, 9.189, 9.751], [8.011, 5.58, 8.398], [2.859, 3.557, 5.936], [8.404, 7.239, 6.442], [8.932, 0.485, 14.667], [5.014, 1.647, 7.412], [7.375, 0.317, 15.25], [8.887, 1.875, 10.955], [6.356, 9.006, 6.339], [0.539, 3.223, 8.134], [4.599, 8.04, 8.138], [5.065, 2.302, 11.303], [9.534, 4.28, 10.172], [4.926, 9.597, 12.99], [5.016, 5.669, 6.088], [3.93, 6.607, 8.564], [7.395, 10.128, 10.809], [1.206, 7.385, 9.387], [2.634, 5.043, 12.054], [9.648, 1.973, 6.405], [4.716, 5.544, 7.666], [1.441, 0.823, 10.336], [10.43, 6.488, 9.122], [6.643, 5.344, 6.004], [5.637, 10.237, 8.928], [2.336, 6.854, 8.322], [2.965, 3.714, 7.548], [6.07, 1.26, 8.559], [4.783, 3.915, 11.43], [5.058, 8.188, 12.232], [10.417, 3.417, 6.615], [4.815, 8.59, 6.608], [8.661, 0.35, 11.479], [9.85, 0.458, 8.648], [9.933, 9.937, 11.082], [8.247, 8.0, 14.826], [0.803, 2.86, 11.689], [1.617, 7.214, 10.94], [3.967, 4.629, 5.342], [7.546, 1.38, 7.912], [0.984, 8.976, 9.213], [3.934, 3.264, 16.023], [3.644, 0.997, 6.823], [3.87, 9.921, 6.393], [9.304, 4.615, 6.384], [3.561, 1.656, 11.498], [1.226, 3.705, 5.633], [9.046, 5.779, 9.683], [9.727, 3.226, 11.36], [8.76, 9.914, 6.566], [3.258, 1.998, 5.577], [0.308, 10.3, 9.766], [8.568, 0.495, 13.069], [5.8, 2.144, 9.881], [9.162, 2.053, 15.096], [1.874, 1.122, 13.212], [2.073, 2.758, 8.5], [5.159, 2.937, 14.97], [2.892, 8.581, 23.418], [8.14, 3.532, 19.832], [8.099, 7.281, 21.577], [1.14, 7.466, 23.703], [0.854, -0.239, 20.629], [9.63, 2.121, 19.477], [4.507, 3.777, 17.483], [1.011, 4.843, 21.112], [0.584, 3.88, 17.065], [5.949, 9.507, 20.269], [4.648, 1.676, 21.358], [2.75, 0.717, 21.057], [2.751, 5.786, 21.128], [10.054, 7.646, 19.634], [9.89, 10.054, 24.806], [8.139, 3.651, 25.232], [4.638, 3.65, 25.24], [6.137, 4.359, 19.886], [8.142, 0.845, 25.181], [1.142, 8.905, 25.23], [4.633, 6.867, 21.488], [5.134, 6.534, 15.664], [7.864, 3.862, 17.774], [9.889, 8.581, 23.417], [8.139, 8.903, 25.232], [4.639, 6.094, 25.182], [2.891, 4.801, 24.808], [9.887, 0.804, 23.221], [2.892, 10.05, 24.809], [1.137, 6.095, 25.175], [4.636, 9.027, 17.833], [1.136, 0.846, 25.178], [9.862, 0.999, 21.123], [9.928, 6.113, 21.04], [8.139, 2.145, 21.648], [6.39, 10.052, 24.808], [2.892, 3.331, 23.417], [8.138, 2.215, 23.706], [9.696, 4.914, 19.319], [6.386, 3.332, 23.419], [2.892, 0.804, 23.226], [4.64, 8.902, 25.235], [3.514, 0.135, 17.334], [6.384, 6.055, 23.226], [1.15, 7.342, 21.635], [6.387, 8.583, 23.416], [1.191, 2.025, 21.586], [9.89, 6.053, 23.222], [8.139, 7.466, 23.706], [6.388, 4.8, 24.81], [1.334, 8.567, 19.699], [6.715, 1.925, 19.59], [9.589, 5.313, 17.213], [6.419, 6.992, 19.493], [4.589, 8.052, 19.543], [1.143, 3.653, 25.232], [2.891, 6.054, 23.224], [4.643, 0.845, 25.184], [5.116, 1.259, 17.824], [8.141, 6.092, 25.176], [4.758, 2.768, 19.289], [6.54, 5.935, 21.166], [9.891, 3.329, 23.417], [4.64, 7.464, 23.707], [1.142, 2.215, 23.705], [9.891, 4.801, 24.805], [8.253, 4.825, 21.348], [6.578, 0.635, 21.126], [1.881, 9.31, 17.883], [4.639, 2.214, 23.709], [6.388, 0.806, 23.224], [8.574, 6.335, 13.248], [3.084, 4.476, 15.295], [3.909, 9.908, 15.543], [6.854, 4.836, 13.741], [6.214, 5.62, 17.565], [3.421, 4.161, 20.161], [10.142, 10.108, 15.14], [4.831, 5.382, 13.822], [8.387, -0.299, 20.9], [1.156, 6.54, 13.578], [8.514, 9.844, 17.797], [9.406, 5.0, 15.252], [0.625, 3.648, 14.75], [3.022, 1.902, 16.109], [9.668, 8.445, 16.441], [6.09, 7.28, 13.084], [7.374, 2.827, 13.866], [3.96, 0.88, 13.942], [2.941, 1.567, 19.229], [8.18, 6.814, 17.415], [8.001, 8.52, 19.466], [2.888, 7.066, 16.714], [7.543, 1.344, 17.37], [1.213, 3.389, 19.207], [0.542, 6.729, 16.986], [2.574, 7.016, 19.556], [6.129, 8.677, 15.135], [4.369, 6.471, 18.22], [3.22, 9.385, 20.458], [9.202, 3.781, 12.776]]}, "run_times": ["melt and quench of 2 cells with the learned potential PET-MAD, 64 runs (174 atoms): 2,532 to 4,941 s each on 4 vCPUs (AMD EPYC, Intel Xeon).", "r²SCAN relaxation in VASP, 127 runs (174 atoms): 2,236 to 8,205 s each on 16 vCPUs (AMD EPYC, Intel Xeon).", "HSE06 single point in VASP, 4 runs (174 atoms): 1,864 to 2,504 s each on 16 vCPUs (AMD EPYC, Intel Xeon)."]}